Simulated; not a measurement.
{"material": "amorphous Nb₆₁Zr₃₉ oxide", "nominal_atomic_percent": {"Nb": 18.46, "O": 69.74, "Zr": 11.8}, "how_its_cells_were_made": "The learned potential PET-MAD-S 1.6 cooled 6 melts of about 98 atoms (starting temperature 3500 to 4200 K) at 77 to 93 K/ps, with its pressure corrected to DFT's, to 45% of their starting temperature, and then to 300 K in a few ps. VASP, in r²SCAN+rVV10 without spin, then relaxed each glass's atoms and volume at 0 K. Springs kept the hot anions from pairing. So fast a quench leaves more disorder than a real glass has, and the composition may really crystallise or unmix.", "cell": "Number 5 of 6. One cell's values scatter about the glass's.", "atoms_in_the_cell": {"Nb": 18, "O": 69, "Zr": 12}, "structure": {"method": "A learned potential's quench, last relaxed in r²SCAN+rVV10 by our DFT code.", "cubic_cell_side_angstrom": 11.017, "positions_angstrom": {"Nb": [[6.8, 9.78, 7.23], [8.01, 3.32, 7.7], [6.21, 7.78, 4.72], [0.39, 6.51, 4.62], [8.56, 5.18, 10.72], [8.38, 6.83, 6.58], [8.82, 5.86, 2.89], [0.93, 6.6, 7.99], [2.94, 1.87, 2.89], [10.03, 0.58, 8.02], [10.0, 0.16, 2.83], [3.55, 1.13, 7.13], [7.29, 1.74, 10.53], [6.29, 3.26, 2.08], [0.69, 8.47, 1.17], [5.71, 6.63, 0.7], [9.48, 8.53, 9.05], [1.23, 9.88, 5.53]], "O": [[0.21, 8.35, 4.88], [2.12, 0.69, 6.14], [0.82, 5.72, 6.23], [4.04, 5.62, 10.51], [8.65, 9.99, 7.93], [2.78, 6.79, 7.97], [0.89, 5.19, 9.11], [1.84, 8.79, 2.47], [5.53, 5.13, 2.02], [6.11, 10.22, 8.86], [4.05, 10.02, 1.14], [0.4, 10.89, 3.94], [8.34, 10.34, 3.07], [10.64, 5.06, 3.43], [7.77, 6.5, 1.15], [7.69, 7.79, 8.12], [7.48, 7.42, 3.33], [5.76, 7.6, 10.04], [9.3, 6.51, 9.79], [0.62, 3.43, 0.13], [7.14, 0.2, 6.05], [7.85, 2.76, 1.03], [9.67, 4.85, 1.26], [4.0, 4.88, 4.86], [9.29, 6.42, 4.81], [10.11, 7.4, 7.33], [4.75, 10.85, 6.69], [4.23, 3.19, 2.69], [1.53, 9.02, 7.21], [8.69, 8.87, 10.68], [10.12, 1.93, 2.31], [1.25, 6.82, 0.55], [5.65, 9.63, 4.13], [10.26, 10.02, 1.4], [9.23, 2.16, 7.06], [5.2, 5.27, 8.0], [10.72, 10.93, 6.48], [5.42, 8.32, 6.77], [6.42, 1.89, 3.32], [6.58, 5.1, 10.53], [1.44, 9.77, 0.03], [2.16, 4.59, 1.82], [8.56, 5.07, 7.31], [3.74, 8.89, 9.39], [6.66, 6.19, 5.71], [8.66, 1.04, 9.57], [6.57, 0.21, 0.25], [5.48, 2.77, 0.33], [4.56, 7.31, 3.96], [2.99, 3.29, 10.14], [0.45, 7.89, 9.37], [1.5, 2.7, 3.66], [6.48, 2.61, 8.9], [2.79, 0.55, 8.95], [6.3, 8.54, 1.24], [6.79, 3.31, 6.27], [2.79, 9.41, 4.74], [8.68, 3.7, 9.58], [3.86, 0.35, 3.5], [7.68, 4.45, 3.09], [4.42, 2.1, 5.5], [0.33, 1.61, 8.88], [10.71, 10.11, 9.12], [4.11, 7.17, 1.59], [1.95, 6.44, 3.72], [4.01, 2.96, 7.83], [9.98, 7.57, 2.15], [7.75, 8.57, 5.73], [2.12, 1.4, 1.28]], "Zr": [[5.32, 9.63, 10.74], [0.27, 3.58, 2.15], [3.65, 5.48, 3.03], [4.89, 3.91, 9.64], [4.69, 7.27, 8.34], [4.95, 4.03, 6.31], [8.33, 8.76, 1.71], [1.9, 9.61, 9.12], [2.03, 5.09, 10.87], [3.87, 9.15, 2.94], [5.67, 0.61, 4.74], [1.68, 1.86, 10.35]]}}, "density": {"method": "The volume that VASP's r²SCAN+rVV10 gave after the learned potential's quench.", "known_error": "It was 4% from the measured density (root mean square) in 45 oxide glasses and dense films.", "g_per_cm3": 4.81}, "thermal_conductivity": {"method": "Calculated by the harmonic theory of Allen and Feldman, in r²SCAN+rVV10 without spin, by our plane-wave PAW DFT code. That relaxed the cell's atoms again at its volume, to 0.003 eV/Å, and found its force constants by perturbation theory, at 500 eV and Γ. They were interpolated to 4×4×4 wavevectors, with the long-ranged forces of the Born charges. A mode's diffusivity sums its couplings to the others by the heat flux, and we gave that sum's delta function a Gaussian's standard deviation of 1.1 meV, which is four spacings of the lower half of the modes. The modes have Bose–Einstein statistics, and the structure is frozen at every temperature. Anharmonicity, the long free paths of sound waves, any electrons' heat and a film's interfaces are left out.", "known_error": "It usually reads low, and it failed its check on films. For about 55 bulk oxide glasses at room temperature, it gave a median 0.8 of the measured value, and 0.65 to 1.1 for eight in ten. About a quarter of those were measured as diffusivities, which we multiplied by our own heat capacities. For 19 oxide and nitride films the median was 0.8 too, but that range was 0.5 to 1.6, and it predicted the changes between one laboratory's films no better than assuming none. In–Zn and In–Ga–Zn oxides read 0.45 to 0.75, and no oxide of Hf or Zr could be checked. Other temperatures are nearly unchecked, and the cold values can be much lower still, as Si₃N₄'s was at 100 K.", "at_300_k_w_per_m_k": 0.862, "along_x_y_and_z_at_300_k_w_per_m_k": [0.818, 0.833, 0.936], "by_temperature_w_per_m_k": {"100 K": 0.425, "150 K": 0.592, "200 K": 0.712, "250 K": 0.799, "300 K": 0.862, "400 K": 0.944, "500 K": 0.991, "600 K": 1.02}}, "dielectric_response": {"method": "Perturbation theory in r²SCAN+rVV10 by our DFT code, on a shifted 2×2×2 mesh, with the ions' part from the harmonic modes at Γ. One soft mode can dominate that part in a cell.", "known_error": "These weren't themselves checked against measurements. In 356 oxide cells both constants were a median 2% above those of a method in VASP, whose static constant erred by about 25% against measured oxides. That one was 1.6 to 1.8 times too high for five of nine films with much La or Zr, and only 0.4 to 0.6 of the four highest measured constants, those of Nb₂O₅, SrTa₂O₆, LaLuO₃ and a bismuth borate.", "electronic_dielectric_constant": 4.64, "static_dielectric_constant": 22.5, "mean_born_charges_e": {"Nb": 5.93, "O": -2.51, "Zr": 5.56}}, "run_times": ["r²SCAN+rVV10 relaxation, perturbation theory with a field and Allen–Feldman sums in our DFT code (99 atoms): 696 s on 16 vCPUs (AMD EPYC)."]}